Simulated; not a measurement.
{"material": "bilayer MgBr₂", "family": "bilayers of layered halides, oxides and other crystals", "design": {"layer": "MgBr2"}, "joint": "bilayer MgBr₂", "method": "Two layers in vacuum, at 0 K, with their atoms and lattice relaxed in r²SCAN+rVV10 (PAW, 500 eV, and 700 eV for the lattice). They are also pressed up to 1.2 Å closer and relaxed again, and the lower minimum is kept. Stiffnesses are those between the layers' centres of mass, with each plane of atoms free to move as a whole, and that for shear is the mean of two directions. The parted layers keep the joint's lattice. Where a crystal has two unlike gaps that alternate, only one is calculated. Band gaps are found on a k-mesh, where any spin–orbit shift is r²SCAN's, and any shift to HSE06 is interpolated from a mesh that may be coarser. Energies and forces have no spin–orbit coupling or dipole correction. No other stacking, magnetic order or charge-density wave is sought.", "check_against_measurements": {"summary": "The gap was compared with those of 43 bulk crystals (Crystallography Open Database), 36 of them with halogens outermost. On the 40 that gave a value it was 0.02 Å too wide on average, and 0.11 Å off in a change between two of them, against 1.0 Å for predicting none. Only three had gaps under 2 Å, which came out about 0.16 Å too narrow, and without them the error is 0.09 Å against 0.46. All but one had at most 8 atoms in a layer's cell, as only half of the list does. The comparison leaves out hydroxides, which are unchecked, and five layers with pnictogens outermost that had been compared earlier, one of which was 1.1 Å wider than its bulk crystal. The stiffnesses were compared with 13 crystals' each, nearly all from a bulk crystal's elastic constants or vibrations, which needn't be a bilayer's. A change in the shear stiffness was off by a factor of 2.3, against 2.7 for predicting none, and one in the normal stiffness by a factor of 2.6, which is no better than predicting none. Without that same pnictogen the factors are 1.5 and 1.9. The work of separation is unchecked.", "properties": {"gap between the layers": {"bar": "met", "least_change_taken_as_resolved": "0.35 Å"}}, "failed": {"normal stiffness": "an error in a change of 0.96 in the logarithm, against a bar of 0.25 and 0.88 for predicting no change"}}, "start": "The layers began as they lie in a crystal whose cell was measured, of space group 164 (the Crystallography Open Database's entry 9009107; Wyckoff, Crystal Structures, volume 1, 1963). Their gap began at 3.13 Å. Once relaxed, they were pressed 1.2 Å closer and relaxed again, which led to the same energy, within 0.002 J/m².", "spins": "The calculation has no spin polarisation.", "k_mesh": [16, 16], "values": {"normal_stiffness_GPa_per_nm": 38.3, "breathing_mode_per_cm": 29.9, "breathing_mode_share_of_rigid_motion": 1.0, "shear_stiffness_GPa_per_nm": 9.1, "shear_modes_per_cm": [14.6, 14.6], "gap_between_outermost_nuclei_angstrom": 3.282, "nearest_atoms": "Br–Br", "nearest_distance_angstrom": 3.96, "work_of_separation_J_per_m2": 0.176, "rigid_pull_angstrom_and_J_per_m2": [[-0.35, 0.036], [-0.17, 0.007], [0.01, 0.0], [0.19, 0.0059], [0.37, 0.0184], [0.55, 0.0338], [0.73, 0.0497], [0.91, 0.0649], [1.09, 0.0788]], "one_layer_as_it_lies_in_the_joint": {"method": "HSE06 plus r²SCAN's spin–orbit shift", "band_gap_eV": 5.97}, "bilayer": {"method": "HSE06 plus r²SCAN's spin–orbit shift", "band_gap_eV": 5.82}}, "structure_before_relaxing": {"lattice_angstrom": [[3.81, 0.0, 0.0], [-1.905, 3.2996, 0.0], [0.0, 0.0, 25.92]], "symbols": ["Mg", "Br", "Br", "Mg", "Br", "Br"], "positions_angstrom": [[0.0, 0.0, 9.83], [1.905, 1.1, 8.265], [0.0, 2.2, 11.395], [0.0, 0.0, 16.09], [1.905, 1.1, 14.525], [0.0, 2.2, 17.655]], "layer": [0, 0, 0, 1, 1, 1]}, "structure": {"lattice_angstrom": [[3.8266, 0.0, 0.0], [-1.9133, 3.314, 0.0], [0.0, 0.0, 25.92]], "symbols": ["Mg", "Br", "Br", "Mg", "Br", "Br"], "positions_angstrom": [[0.0, 0.0, 9.813], [1.913, 1.105, 8.312], [0.0, 2.209, 11.314], [0.0, 0.0, 16.097], [1.913, 1.105, 14.596], [0.0, 2.209, 17.598]], "layer": [0, 0, 0, 1, 1, 1]}, "run_times": ["r²SCAN+rVV10 relaxation of the lattice in the DFT code, 2 runs (6 atoms): 69 to 143 s each on 4 vCPUs (AMD EPYC).", "r²SCAN+rVV10 relaxation, 3 runs (3 to 6 atoms): 15 to 19 s each on 4 vCPUs (AMD EPYC).", "r²SCAN+rVV10 single points, 6 runs (6 atoms): 73 to 373 s each on 4 vCPUs (AMD EPYC).", "r²SCAN+rVV10 band edges, 4 runs (3 to 6 atoms): 4 to 10 s each on 16 vCPUs (AMD EPYC, Intel Xeon).", "r²SCAN spin–orbit band edges, 2 runs (3 to 6 atoms): 11 to 20 s each on 16 vCPUs (Intel Xeon).", "HSE06 band edges, 2 runs (3 to 6 atoms): 15 to 30 s each on 16 vCPUs (AMD EPYC, Intel Xeon)."]}